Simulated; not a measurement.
{"formula": "CrCl2", "space_group": "Pnnm", "property": "relaxed structure and ground state", "method": {"name": "PBE", "program": "VASP 6.6.1", "in_general": "The crystal is relaxed with density functional theory in VASP, a plane-wave PAW code, using PBE, a GGA functional, with spin. DFT starts from a learned potential's guess (PET-MAD or PET-OMat) where that lies near the starting structure, and from the starting structure too where the guess goes far. A few collinear magnetic orders are tried wherever a moment survives, and the relaxation keeps the starting symmetry unless such an order lowers it. All this is at 0 K, for perfectly ordered crystals, without zero-point energy, spin–orbit coupling, a Hubbard U or long-range dispersion forces. VASP gives the energies, forces and stresses, and our own optimiser moves the atoms and the cell, with the stress corrected for the finite cutoff."}, "caution": "Some of these results are doubtful; see the notes after them.", "values": {"volume_Å3_per_atom": 25.7, "density_g_per_cm3": 2.65, "formation_energy_eV_per_atom": -0.978, "band_gap_eV": 1.29, "least_direct_gap_eV": 1.34, "magnetic_order": "antiferromagnetic", "net_spin_moment_μB_per_formula_unit": 0.0, "largest_atomic_spin_moment_μB": 3.31}, "structure": {"cell": {"a": 6.392, "b": 7.091, "c": 3.402}, "sites": [["Cr", "2a", 0, 0, 0], ["Cl", "4g", 0.2927, 0.3637, 0]], "relaxed_in": "PBE", "starting_structure": "a measured one from the Crystallography Open Database", "before_relaxation": {"space_group": "Pnnm", "cell": {"a": 5.957, "b": 6.621, "c": 3.48}, "sites": [["Cr", "2a", 0, 0, 0], ["Cl", "4g", 0.27, 0.359, 0]]}}, "measured": ["Measured at an unlisted temperature: a = 5.957 Å, b = 6.621 Å and c = 3.480 Å (Tracy et al., Acta Crystallographica 14, 927, 1961; COD 2310476). The relaxed volume is 12.3% larger. In the measured cell, the relaxed fractional coordinates put every atom within 0.14 Å of its measured place."], "notes_on_the_results": {"notes": ["Relaxed CrCl₂: space group Pnnm, 6 atoms in the primitive cell, 25.70 Å³ per atom, 2.65 g/cm³", "Neighbours: Cr has 6 Cl (4 at 2.36 and 2 at 3.19 Å) [CrCl₄ square]. Cl has 3 Cr (2 at 2.36 and 1 at 3.19 Å, the nearest two 92° apart). The shortest Cr–Cr distance is 3.40 Å.", "The strongest bonds, judged by their lengths, form chains, and the shortest contact between those is Cr–Cl at 3.19 Å.", "Formation energy: −0.978 eV per atom, from antiferromagnetic bcc Cr (space group Im-3m) and Cl₂ molecules.", "Magnetism: antiferromagnetic, with no net moment. Spins are opposed in all of the Cr–Cr pairs at 3.40 Å. The spins form alternating (011) layers, 3.1 Å apart. The moments within atomic spheres, whose radii are about 0.4 of each atom's shortest bond and so grow with it, are Cr ±3.31 μB.", "This is the lowest state found from 19 collinear starts. On the structure relaxed from parallel spins, rougher runs with fewer k-points give the states these energies in meV per Cr, by the share of Cr–Cr pairs that are opposed: all at 3.47 Å, half at 6.44 Å and half at 6.94 Å, −18.9; all at 3.47 Å, all at 6.44 Å and half at 6.94 Å, −18.9; all at 3.47 Å, none at 6.44 Å and none at 6.94 Å, −18.8; all at 3.47 Å, half at 6.44 Å and 1/4 at 6.94 Å, −18.7; this order (all at 3.47 Å, none at 6.44 Å and half at 6.94 Å), −18.5; parallel, 0. With each relaxed and with the full k-points, this state lies 26 meV per Cr below parallel spins. The order that is lowest in the list has no final run to set against this one, so the pattern of the opposed spins is in doubt. The list leaves out further states, from −18.2 up.", "This order strains the crystal by up to 1.0% and shifts atoms by up to 0.02 Å, which is averaged out in the structure above.", "Band gap (PBE): 1.29 eV, indirect. The least direct gap is 1.34 eV. That is in the zone of the magnetic cell, which is twice as large as the crystal's primitive cell and folds its bands."], "on_the_method": {"caveats": ["The order that is lowest in the list has no final run to set against this one, so the pattern of the opposed spins is in doubt."]}}, "run_times": {"this_calculation": ["VASP, PBE single point, 26 runs (spin-polarised, light settings): from 19 s (6 atoms, 32 k-points) to 76 s (12 atoms, 64 k-points) on 16 vCPUs, summing to 17 min.", "VASP, PBE single point, 5 runs (24 atoms, spin-polarised, light settings): from 73 s (15 k-points) to 2.4 min (8 k-points) on 32 vCPUs, summing to 9.0 min.", "The learned potential PET-OMat, finite-difference Hessian to precondition DFT's relaxation, 8 runs: from 8 s (12 atoms) to 14 s (6 atoms) on 4 vCPUs (AMD EPYC), summing to 81 s.", "VASP, PBE relaxation, 8 runs (spin-polarised): from 1.8 min (6 atoms, 144 k-points, 3 steps) to 9.1 min (12 atoms, 3×3×3 k-mesh, 8 steps) on 16 vCPUs, summing to 45 min.", "VASP, PBE single point with band energies (12 atoms, 96 k-points, bands at 130 k-points, spin-polarised): 13 min on 16 vCPUs (AMD EPYC).", "Together these used 25 vCPU-hours."]}}